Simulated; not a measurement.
{"formula": "Ba2GdUO6", "space_group": "Fm-3m", "property": "refractive index and optical absorption", "method": {"name": "r²SCAN+U by independent particles, moved to HSE06's gap, without excitons, local fields, phonons or spin–orbit coupling", "program": "dft", "known_error": "We have no test on magnets, and in our tests on 54 other crystals with direct gaps over 1.2 eV, it missed the refractive index measured below the gap by 3% on average."}, "notes": ["Spin–orbit coupling, which is left out, splits a partly filled f shell, and may change the gap and this spectrum markedly.", "The onsets share the error of HSE06's gap. We have no test on such magnets, and in our tests on four magnetic dioxides of actinides HSE06 missed the measured gap by 0.3 eV on average.", "The remaining notes are on the crystal's structure and ground state.", "The ground state's moments on uranium are the spins alone, without the orbital moments that spin–orbit coupling brings. The real moments on uranium, and their order, may be quite different, or they may vanish.", "In our tests on UO₂, CeO₂ and CeF₃, the gap in r²SCAN+U was about 1 to 3 eV too narrow (against the measured gaps in Chen and Kaltsoyannis, J. Phys. Chem. C 126, 11426, 2022; Lukens et al., Chemical Science, 2023; and Itoh et al., Journal of Luminescence, 2009).", "With spin–orbit coupling a gap in r²SCAN+U is usually too narrow, so it needn't be nearer the real one than the gap without.", "r²SCAN+U can choose the wrong magnetic order, or give one to a crystal that really has none."], "caution": "The crystal's structure or ground state is in some doubt; see the notes after the results.", "structure": {"cell": {"a": 8.81}, "sites": [["Ba", "8c", 0.25, 0.25, 0.25], ["Gd", "4a", 0, 0, 0], ["U", "4b", 0.5, 0.5, 0.5], ["O", "24e", 0.2567, 0, 0]], "relaxed_in": "r²SCAN+U (U = 1 eV on uranium)", "starting_structure": "a calculated one from the Materials Project"}, "values": {"refractive_index_at_long_wavelengths": 2.0, "electronic_permittivity": 3.99, "refractive_index_at_589_nm": 2.04, "abbe_number": 35, "onset_of_direct_absorption_at_1_per_μm_eV": 5.32, "onset_above_band_gap_eV": 1.41, "onset_of_direct_absorption_at_10_per_μm_eV": 5.7, "direct_absorption_at_589_nm_per_μm": 0, "efficiency_of_an_ideal_solar_cell_0.5_μm_thick_by_direct_absorption_percent": 0.0}, "ground_state": {"method": "r²SCAN+U", "program": "dft", "energy_above_hull_meV_per_atom": 35, "magnetic_order": "ferromagnetic", "kind_of_order_is_decided_in_this_method": false}, "notes_on_the_results": {"notes": ["Every transition is moved up by 1.14 eV, which makes the least direct gap 3.92 eV, as in HSE06. That is also its band gap, to within 0.02 eV.", "The transition across r²SCAN+U's least direct gap, at L, is forbidden or nearly so: its Kane energy 2|p|²/m is under 0.01 eV. The first transition at that point whose mean Kane energy is 1 eV or more lies 1.84 eV higher.", "Direct absorption that is under 1 per μm, but can still matter in a thick piece, begins at the least direct gap of 3.92 eV.", "Up to 11 eV, the mean ε₂, smoothed by 0.1 eV, has peaks of 4.2 at 6.2 eV and 7.8 at 8.4 eV.", "In a magnet one shift for all transitions is crude, and those within an ion's own shell, which colour many such crystals, are missing. With uranium, spin–orbit coupling could lower the edge by anything from almost nothing to about 1.2 eV, and no value from this spectrum is corrected for that. If p, d or f levels of uranium form a band edge, spin–orbit coupling mixes them, which can brighten a weak or forbidden transition, though not one that parity forbids. r²SCAN+U misplaces the f levels of Gd and uranium, so the transitions from or to them are unreliable.", "The remaining notes are on the crystal's structure and ground state.", "The crystal lies 35 meV per atom above another structure of this formula, one from OQMD in space group C2/m.", "The magnetic order is undecided, since the lowest states are too close to rank with confidence.", "The gap depends on the order: in r²SCAN+U and on the same k-points, another state, with opposed spins and no net moment, has a gap that is 0.08 eV wider."]}, "run_times": {"this_property": ["HSE06 single point, 2 runs (10 atoms, 4×4×4 k-mesh, spin-polarised): 25 to 32 s each on 16 vCPUs (Intel Xeon).", "PBEsol+U single point, 2 runs (10 atoms, 16 k-points, spin-polarised): 5 to 7 s each on 4 vCPUs (Intel Xeon).", "PBEsol+U search for the lowest filling of the orbitals (10 atoms, 16 k-points, spin-polarised, light settings): 44 s on 4 vCPUs (Intel Xeon).", "r²SCAN+U single point with independent-particle optics, 2 runs (10 atoms, 6×6×6 k-mesh, spin-polarised): 37 s (1 k-point for the optics, 52 empty bands) and 5.9 min (69 empty bands, k·p interpolation between the k-points) on 4 vCPUs (Intel Xeon).", "Together these used 45 vCPU-minutes."]}}